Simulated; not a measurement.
{"subject": "A step of wet etching: the Si–O bond of Si(CF₃)(OH)₂–OSiH₃, attacked in water by F⁻, with 3 further water molecules", "context": "The cluster is a free molecule that stands for one site of a low-k film or a silane's monolayer, with no lattice to hold it. The etchant is met in ammonium fluoride and buffered HF. Clusters and etchants are crossed systematically, so this needn't be a workable etch, and one step's rate isn't a film's etch rate.", "cluster_smiles": "O[Si:1](O)(C(F)(F)F)[O:2][SiH3]", "etchant_smiles": "[F-:3]", "numbered_atoms": "1 is the centre, 2 leaves it, and 3 or an atom like it attacks. Protons on N, O, S and halogens are free to move, so the names are of the starting forms.", "total_charge": -1, "method": {"search": "A learned potential (OrbMol-v2), with a correction for the solvent that we fitted to DFT, searched at random for the complexes, intermediates and saddles, with protons passing directly or by way of the other molecules. It kept only paths on which the named etchant breaks the named bond, though a water may bind the centre too, and which leave the cluster's other bonds whole. So an attack by another of the molecules, on another bond or on a capping group may be faster. Most of that search ran on a quicker network that we taught to copy the potential, which then refined the lowest. All structures are closed shells, so no path by way of radicals, or of the solid's own electrons and holes, was searched.", "structures_and_vibrations": "B3LYP-D4 in PySCF, in a C-PCM continuum of water with SMD's radii (but at least 2 Å for metals), then converged the lowest candidates, followed each saddle downhill to both its ends by relaxations in short steps, and gave the vibrations, by differences of its forces. Its basis is def2-SVP on H to F, and def2-TZVP on heavier atoms without the main groups' f functions, with diffuse functions on N, chalcogens and halogens. Every structure, vibration and energy here is from DFT or beyond. ", "energies": "Final energies are single points by PySCF, in the def2-TZVPD basis with density fitting, in SMD's continuum of water at 25 °C, with SMD18's radii for Br and I and at least 2 Å for each metal. Elements past Kr have def2's scalar-relativistic core potentials, and there is no other relativity, no spin–orbit coupling and no counterpoise correction. The second continuum is C-PCM, with 1.2 times the van der Waals radii (1.32 Å for H, and at least 2.4 Å for metals) and no surface tensions. The values in a vacuum are on the same structures. There most ions with two or more negative charges don't bind their last electrons, which only the basis holds in. CCSD(T) is a composite estimate of its basis limit in a vacuum, with ωB97M-V's solvation energy added: Hartree–Fock in quadruple zeta, MP2's correlation extrapolated from triple and quadruple zeta (both by PySCF), and Psi4's DLPNO-CCSD(T) less its local MP2 in triple zeta, with its normal cut-offs, but for a tight one on pairs and looser ones on triples. The bases are jun-cc-pV(n+d)Z for H, B to F and Al to Cl, cc-pwCVnZ for the d block, and aug-cc-pwCVnZ less its highest diffuse shell for the heavier p block, with core potentials from Cu on. The d block's outer cores and the heavier p block's d shells are correlated, and other cores are frozen. On 14 small reactions of ours, the local approximation was 0.014 eV (0.6% of their mean size) from canonical CCSD(T) on average, and at most 0.04 eV (3%), and bound every complex a little too weakly.", "charges_and_bond_orders": "Charges, Wiberg's bond orders (both in intrinsic atomic orbitals) and frontier levels are ωB97M-V's in SMD. Atoms are numbered by their lines in that point's own structure, and angles are in degrees.", "free_energies": "A free energy adds to each method's energy the zero-point and thermal terms of a rigid rotor and harmonic oscillator, with Grimme's free-rotor entropy for soft modes, at 1 mol/L. Each state is the lowest arrangement that was found for it, with no symmetry number or entropy of conformers, so values are for one bond. Changes of conformer and of hydrogen bonds, the moves of protons away from an intermediate's centre or within the reactants' and products' complexes, and a metal's uptake of water are all taken to be fast.", "barriers_and_rates": "The barrier is the largest rise in free energy along the path, from the separate reactants, their complex, or any intermediate that is reached before that rise's top. B3LYP-D4, with estimated thermal terms, judges which minima off the path are so reached. But where such a minimum seemed deep enough to raise the barrier, and its way in lay within about 30 kJ/mol of that top, ωB97M-V at 25 °C settles it for all methods. Every method's barrier is along the path that is lowest by ωB97M-V, which needn't be its own lowest. Rates are Eyring's, with no tunnelling or recrossing. The continuum is that of pure water at 25 °C at every temperature, which is a rough stand-in for a hot or concentrated bath, and its own entropy is counted in the energy. Bringing molecules together costs a gas's entropy here, so a barrier from the separate reactants probably grows too fast with temperature, by roughly 15 kJ/mol in 100 K, and these rates give no reliable activation energy."}, "known_errors": "These calculations missed their check against measurements, in every method. On 31 measured rates of molecules in water, ωB97M-V's barriers are 13 kJ/mol (17%) off on average, which is over a hundredfold in rate. It orders 49 of 53 clearly different pairs of molecules' rates rightly, but its differences are about as far off as the measured ones are large. Against 19 etch rates of Si, Ge and their compounds, each taken as one site's barrier, it's 27 kJ/mol (30%) off, and orders only 16 of 21 clear pairs rightly, so it doesn't predict selectivities. Its 22 activation energies are 30 kJ/mol (51%) too low on average. No molecule tested an oxidation, fluoride's attack on Si, or any bond of Si or Ge but Si–O, and nothing tested HfO₂, ZrO₂, a low-k film or any III–V compound but AlN. For Si–O bonds, ωB97M-V's barriers are 13 kJ/mol (19%) too high on average for four methylsiloxanes with H₃O⁺ and OH⁻, but 30 (30%) too low against six etch rates of silica. In our own tests, three new searches in place of the one, with an earlier and less thorough way of following them up, moved 102 barriers by 4 kJ/mol (6%) on average, 13 of them by over 10, and by at most 26. Converging and vibrating the structures again in a triple-zeta basis on every atom moved 21 smaller cases' barriers by 1.2 kJ/mol (1.4%) on average, and by at most 4. The forces leave out the grid's response. Adding it, on a finer grid, moved 34 structures' free energies by 0.3 kJ/mol on average (0.4% of a typical barrier), and by at most 3.", "separate_reactants": {"about": "The zero of every level is the cluster alone at 1 mol/L, and the etchant together with its waters at 1 mol/L, each in the continuum.", "cluster": {"centre": "Si2", "centre's_charge": 1.84, "centre's_neighbours": [{"atoms": "Si2–O4", "group": "O(Si), which leaves", "length_ang": 1.6, "bond_order": 0.76, "charge": -1.01, "hydrogen_bonds_accepted": 0}, {"atoms": "Si2–O1", "group": "OH", "length_ang": 1.621, "bond_order": 0.77, "charge": -0.91, "hydrogen_bonds_accepted": 0, "angle_from_the_leaving_atom": 110}, {"atoms": "Si2–O3", "group": "OH", "length_ang": 1.622, "bond_order": 0.77, "charge": -0.9, "hydrogen_bonds_accepted": 0, "angle_from_the_leaving_atom": 115}, {"atoms": "Si2–C6", "group": "C(F)(F)(F)", "length_ang": 1.93, "bond_order": 0.66, "charge": 0.55, "angle_from_the_leaving_atom": 106}], "highest_filled_eV": -11.307, "lowest_empty_eV": 0.701, "imaginary_modes_counted_as_real_per_cm": ["12i"]}, "etchant_with_its_waters": {"molecules": "F⁻ + 3 H₂O", "highest_filled_eV": -11.043, "imaginary_modes_counted_as_real_per_cm": ["44i"]}}, "mechanism": "associative: the centre takes a new group, and the bond breaks afterwards", "lowest_path_found": [{"point": "the reactants' complex", "molecules": "Si₂CH₅O₃F₃ + F⁻ + 3 H₂O", "free_energy_at_25_C_kJ_per_mol": {"ωB97M-V": 5.7, "PBE0-D3(BJ)": 0.3, "r²SCAN-D4": -6.1, "LC-ωPBE-D3(BJ)": 10.9, "ωB97M-V in C-PCM": -1.4}, "energy_without_thermal_terms_by_ωB97M-V_kJ_per_mol": -70.1, "centre": "Si2", "centre's_charge": 1.8, "centre's_neighbours": [{"atoms": "Si2–O8", "group": "O(Si), which leaves", "length_ang": 1.617, "bond_order": 0.73, "charge": -1.02, "hydrogen_bonds_accepted": 0}, {"atoms": "Si2–O1", "group": "OH", "length_ang": 1.614, "bond_order": 0.8, "charge": -0.94, "hydrogen_bonds_accepted": 0, "angle_from_the_leaving_atom": 110}, {"atoms": "Si2–O3", "group": "OH", "length_ang": 1.604, "bond_order": 0.83, "charge": -0.95, "hydrogen_bonds_accepted": 0, "angle_from_the_leaving_atom": 109}, {"atoms": "Si2–C4", "group": "C(F)(F)(F)", "length_ang": 1.938, "bond_order": 0.64, "charge": 0.54, "angle_from_the_leaving_atom": 104}]}, {"point": "saddle 1", "what": "Between the two ends of its descents, Si2–F10 forms.", "unstable_mode_per_cm": "120i", "that_mode_mostly_changes": ["Si2–F10"], "free_energy_at_25_C_kJ_per_mol": {"ωB97M-V": 16.8, "PBE0-D3(BJ)": 23.2, "r²SCAN-D4": 11.8, "LC-ωPBE-D3(BJ)": 27.5, "ωB97M-V in C-PCM": 10.5}, "energy_without_thermal_terms_by_ωB97M-V_kJ_per_mol": -63.2, "centre": "Si2", "centre's_charge": 1.77, "centre's_neighbours": [{"atoms": "Si2–O8", "group": "O(Si), which leaves", "length_ang": 1.631, "bond_order": 0.71, "charge": -1.01, "hydrogen_bonds_accepted": 0}, {"atoms": "Si2–O1", "group": "OH", "length_ang": 1.629, "bond_order": 0.78, "charge": -0.92, "hydrogen_bonds_accepted": 0, "angle_from_the_leaving_atom": 118}, {"atoms": "Si2–O3", "group": "OH", "length_ang": 1.623, "bond_order": 0.78, "charge": -0.94, "hydrogen_bonds_accepted": 0, "angle_from_the_leaving_atom": 117}, {"atoms": "Si2–C4", "group": "C(F)(F)(F)", "length_ang": 1.946, "bond_order": 0.65, "charge": 0.56, "angle_from_the_leaving_atom": 98}, {"atoms": "Si2–F10", "group": "F", "length_ang": 2.412, "bond_order": 0.14, "charge": -0.66, "hydrogen_bonds_accepted": 2, "angle_from_the_leaving_atom": 78}]}, {"point": "intermediate 1", "what": "an adduct", "molecules": "Si₂CH₅O₃F₄⁻ + 3 H₂O", "free_energy_at_25_C_kJ_per_mol": {"ωB97M-V": -23.9, "PBE0-D3(BJ)": -13.3, "r²SCAN-D4": -24.0, "LC-ωPBE-D3(BJ)": -11.2, "ωB97M-V in C-PCM": -25.9}, "energy_without_thermal_terms_by_ωB97M-V_kJ_per_mol": -107.2, "centre": "Si2", "centre's_charge": 1.78, "centre's_neighbours": [{"atoms": "Si2–O8", "group": "O(Si), which leaves", "length_ang": 1.676, "bond_order": 0.64, "charge": -1.03, "hydrogen_bonds_accepted": 0}, {"atoms": "Si2–O1", "group": "OH", "length_ang": 1.676, "bond_order": 0.68, "charge": -0.91, "hydrogen_bonds_accepted": 1, "angle_from_the_leaving_atom": 117}, {"atoms": "Si2–O3", "group": "OH", "length_ang": 1.68, "bond_order": 0.69, "charge": -0.92, "hydrogen_bonds_accepted": 0, "angle_from_the_leaving_atom": 120}, {"atoms": "Si2–C4", "group": "C(F)(F)(F)", "length_ang": 1.998, "bond_order": 0.59, "charge": 0.54, "angle_from_the_leaving_atom": 89}, {"atoms": "Si2–F10", "group": "F", "length_ang": 1.734, "bond_order": 0.47, "charge": -0.65, "hydrogen_bonds_accepted": 0, "angle_from_the_leaving_atom": 91}]}, {"point": "saddle 2", "what": "Between the two ends of its descents, Si2–O8 breaks.", "unstable_mode_per_cm": "84i", "that_mode_mostly_changes": ["Si2–O8"], "free_energy_at_25_C_kJ_per_mol": {"ωB97M-V": 58.2, "PBE0-D3(BJ)": 56.0, "r²SCAN-D4": 42.8, "LC-ωPBE-D3(BJ)": 69.9, "ωB97M-V in C-PCM": 46.2}, "energy_without_thermal_terms_by_ωB97M-V_kJ_per_mol": -23.3, "centre": "Si2", "centre's_charge": 1.81, "centre's_neighbours": [{"atoms": "Si2–O8", "group": "O(Si), which leaves", "length_ang": 2.708, "bond_order": 0.11, "charge": -1.04, "hydrogen_bonds_accepted": 2}, {"atoms": "Si2–O1", "group": "OH", "length_ang": 1.607, "bond_order": 0.83, "charge": -0.93, "hydrogen_bonds_accepted": 0, "angle_from_the_leaving_atom": 82}, {"atoms": "Si2–O3", "group": "OH", "length_ang": 1.611, "bond_order": 0.82, "charge": -0.92, "hydrogen_bonds_accepted": 0, "angle_from_the_leaving_atom": 82}, {"atoms": "Si2–C4", "group": "C(F)(F)(F)", "length_ang": 1.937, "bond_order": 0.67, "charge": 0.57, "angle_from_the_leaving_atom": 175}, {"atoms": "Si2–F10", "group": "F", "length_ang": 1.614, "bond_order": 0.6, "charge": -0.57, "hydrogen_bonds_accepted": 0, "angle_from_the_leaving_atom": 76}]}, {"point": "the products' complex", "molecules": "SiCH₃O₃F₄⁻ + SiH₄O + 2 H₂O", "free_energy_at_25_C_kJ_per_mol": {"ωB97M-V": -10.0, "PBE0-D3(BJ)": -0.5, "r²SCAN-D4": -11.5, "LC-ωPBE-D3(BJ)": 2.7, "ωB97M-V in C-PCM": -13.9}, "energy_without_thermal_terms_by_ωB97M-V_kJ_per_mol": -91.6, "centre": "Si2", "centre's_charge": 1.78, "centre's_neighbours": [{"atoms": "Si2–O8", "group": "OH(Si), which leaves", "length_ang": 3.895, "bond_order": 0, "charge": -0.91, "hydrogen_bonds_accepted": 1}, {"atoms": "Si2–O1", "group": "OH", "length_ang": 1.677, "bond_order": 0.67, "charge": -0.9, "hydrogen_bonds_accepted": 1}, {"atoms": "Si2–O3", "group": "OH", "length_ang": 1.682, "bond_order": 0.68, "charge": -0.93, "hydrogen_bonds_accepted": 0}, {"atoms": "Si2–C4", "group": "C(F)(F)(F)", "length_ang": 2.0, "bond_order": 0.59, "charge": 0.54}, {"atoms": "Si2–F10", "group": "F", "length_ang": 1.733, "bond_order": 0.48, "charge": -0.65, "hydrogen_bonds_accepted": 0}, {"atoms": "Si2–O12", "group": "OH", "length_ang": 1.682, "bond_order": 0.68, "charge": -0.93, "hydrogen_bonds_accepted": 0}]}], "barrier": {"at_25_C_kJ_per_mol": {"ωB97M-V": 82.1, "PBE0-D3(BJ)": 69.3, "r²SCAN-D4": 66.8, "LC-ωPBE-D3(BJ)": 81.1, "ωB97M-V in C-PCM": 72.1}, "range_over_the_methods_kJ_per_mol": 15.3, "that_range_as_percent_of_ωB97M-V's_barrier": 19, "by_ωB97M-V_it_runs": "from intermediate 1 to saddle 2", "its_parts_by_ωB97M-V_kJ_per_mol": {"energy_in_a_vacuum": 46.4, "the_continuum": 37.6, "zero_point_energy": -4.7, "thermal_enthalpy": -3.9, "minus_T_times_entropy": 6.8}, "the_same_rise_by_the_structures'_B3LYP-D4_kJ_per_mol": 63.8}, "rates": [{"celsius": 25, "barrier_by_ωB97M-V_kJ_per_mol": 82.1, "log10_of_the_rate_per_second_with_1_mol_per_L_of_etchant": {"ωB97M-V": -1.6, "PBE0-D3(BJ)": 0.6, "r²SCAN-D4": 1.1, "LC-ωPBE-D3(BJ)": -1.4, "ωB97M-V in C-PCM": 0.2}, "log10_of_the_dilute_rate_constant_from_the_separate_reactants_by_ωB97M-V_L_per_mol_s": 2.6}, {"celsius": 80, "barrier_by_ωB97M-V_kJ_per_mol": 83.3, "log10_of_the_rate_per_second_with_1_mol_per_L_of_etchant": {"ωB97M-V": 0.5, "PBE0-D3(BJ)": 2.4, "r²SCAN-D4": 2.8, "LC-ωPBE-D3(BJ)": 0.6, "ωB97M-V in C-PCM": 2.0}}], "net_reaction": {"about": "That bond's reaction with the neutral reagent, between separate molecules in the continuum with no explicit water, each at 1 mol/L but for water, which is pure. Against eight measured equilibria, ωB97M-V's net reactions are 28 kJ/mol (109%) too favourable for the four in which HF replaces a borate's OH, and 6 (47%) off on average for the rest. Against the NBS tables (Wagman et al., J. Phys. Chem. Ref. Data 11, Suppl. 2, 1982), ωB97M-V in SMD hydrates a lone HF 14 kJ/mol (43%) too weakly, and a water 4 kJ/mol (16%) too strongly, which by itself makes the side with HF too high.", "smiles": "F + O[Si](O)(O[SiH3])C(F)(F)F >> O[SiH3] + O[Si](O)(F)C(F)(F)F", "free_energy_at_25_C_kJ_per_mol": {"ωB97M-V": -20.2, "PBE0-D3(BJ)": -18.9, "r²SCAN-D4": -23.5, "LC-ωPBE-D3(BJ)": -17.0, "CCSD(T)": -18.1, "ωB97M-V in C-PCM": -17.0}, "energy_without_thermal_terms_by_ωB97M-V_kJ_per_mol": -14.7}, "other_saddles_or_held_points": {"about": "These are the structures' own B3LYP-D4 energies, with no thermal terms, above the reactants' complex. None is on the paths above.", "list": [{"between": ["intermediate 1", "an adduct"], "is_a_saddle": true, "energy_kJ_per_mol": 43.4, "changing_bonds_ang": ["Si–O 2.65"]}, {"between": ["the products' complex", "an adduct"], "is_a_saddle": true, "energy_kJ_per_mol": 67.8, "changing_bonds_ang": ["Si–O 2.33"]}, {"between": ["an adduct", "an adduct"], "is_a_saddle": true, "energy_kJ_per_mol": 87.7, "changing_bonds_ang": ["O–H 1.45", "O–H 1.46", "O–H 1.05", "O–H 1.24", "O–H 1.18", "O–H 1.05"]}, {"between": ["the products' complex", "an adduct"], "is_a_saddle": true, "energy_kJ_per_mol": 89.0, "changing_bonds_ang": ["Si–O 1.85", "O–H 1.46", "O–H 1.05", "O–H 1.17", "O–H 1.46", "O–H 1.05", "O–H 1.26"]}]}, "starts_in_the_search": 8776, "series": ["Si(OH)₂R–OSiH₃, in which what changes is the group R on the centre", "Si(CF₃)(OH)₂–OSiH₃ with each etchant"], "structures_ang": {"the separate cluster": ["O -0.672 -0.363 -1.924", "Si -0.582 0.366 -0.479", "O -1.922 1.242 -0.221", "O -0.262 -0.714 0.657", "Si 0.284 -2.109 1.356", "C 0.923 1.573 -0.490", "F 0.806 2.540 -1.439", "F 1.084 2.221 0.695", "F 2.100 0.939 -0.737", "H -1.003 0.104 -2.707", "H -2.069 1.717 0.612", "H -0.634 -2.454 2.463", "H 0.298 -3.188 0.341", "H 1.651 -1.873 1.873"], "the reactants' complex": ["O -0.620 0.880 -0.827", "Si -0.741 0.286 0.668", "O 0.616 -0.030 1.463", "C -1.759 -1.357 0.542", "F -3.017 -1.151 0.055", "F -1.925 -1.979 1.742", "F -1.193 -2.286 -0.282", "O -1.680 1.248 1.568", "Si -2.995 2.218 1.779", "F 2.693 -0.964 0.512", "O 1.751 -2.428 -1.437", "O 3.416 0.957 -1.108", "O 1.200 0.066 -2.517", "H 0.075 0.556 -1.488", "H 1.473 -0.424 1.051", "H -2.639 3.271 2.757", "H -4.118 1.404 2.301", "H -3.380 2.835 0.488", "H 0.934 -2.834 -1.110", "H 2.123 -1.938 -0.654", "H 3.261 1.800 -0.657", "H 3.196 0.257 -0.434", "H 1.323 -0.882 -2.271", "H 2.005 0.496 -2.140"], "saddle 1": ["O 1.183 -1.983 -0.395", "Si 0.969 -0.430 -0.839", "O 1.760 0.724 -0.018", "C 2.081 -0.497 -2.435", "F 2.119 0.690 -3.112", "F 3.389 -0.807 -2.181", "F 1.664 -1.420 -3.354", "O -0.439 -0.016 -1.549", "Si -2.030 0.204 -1.156", "F -0.533 -0.404 1.047", "O -0.369 -2.851 1.703", "O -1.263 1.480 2.619", "O 0.662 2.813 1.240", "H 0.671 -2.380 0.350", "H 1.292 1.458 0.467", "H -2.234 1.357 -0.253", "H -2.694 0.520 -2.448", "H -2.655 -1.023 -0.616", "H -1.144 -3.342 1.390", "H -0.594 -1.886 1.572", "H -1.009 0.693 2.053", "H -0.979 1.254 3.518", "H 0.228 3.398 0.600", "H -0.074 2.447 1.796"], "intermediate 1": ["O -0.285 1.242 -0.720", "Si -0.736 0.904 0.859", "O -1.195 2.106 1.940", "C -2.640 0.824 0.261", "F -3.532 0.508 1.261", "F -2.886 -0.112 -0.716", "F -3.128 1.998 -0.266", "O -0.834 -0.709 1.306", "Si 0.223 -1.812 1.910", "F 0.906 1.003 1.410", "O -0.307 -0.915 -2.456", "O 2.366 1.459 -1.451", "O 2.348 -1.270 -1.864", "H 0.679 1.391 -0.879", "H -0.471 2.446 2.485", "H -0.501 -3.103 2.011", "H 0.704 -1.431 3.262", "H 1.395 -1.997 1.017", "H -0.918 -1.595 -2.134", "H -0.433 -0.149 -1.846", "H 2.975 1.698 -0.737", "H 2.484 0.485 -1.574", "H 2.404 -1.712 -1.002", "H 1.381 -1.258 -2.077"], "saddle 2": ["O -1.672 -0.882 0.349", "Si -1.235 0.585 0.840", "O -0.650 1.690 -0.176", "C -2.961 1.359 1.256", "F -2.878 2.643 1.709", "F -3.636 0.671 2.220", "F -3.796 1.401 0.179", "O 1.238 -0.463 0.493", "Si 2.179 -0.597 1.794", "F -0.593 0.638 2.319", "O 1.464 0.934 -1.592", "O 0.496 -0.971 -3.323", "O 0.122 -2.349 -0.881", "H -1.048 -1.496 -0.150", "H 1.553 0.350 -0.750", "H 2.479 0.718 2.441", "H 1.584 -1.466 2.854", "H 3.511 -1.202 1.469", "H 2.259 1.485 -1.647", "H 0.150 1.520 -0.747", "H -0.329 -0.629 -3.700", "H 0.872 -0.217 -2.809", "H 0.709 -1.722 -0.352", "H 0.181 -1.996 -1.796"], "the products' complex": ["O -0.653 -0.219 -0.160", "Si -0.273 -1.001 -1.595", "O -1.320 -0.889 -2.906", "C -1.322 -2.583 -0.964", "F -2.641 -2.310 -0.685", "F -1.376 -3.628 -1.858", "F -0.844 -3.154 0.192", "O 0.469 2.215 0.472", "Si 2.020 2.481 -0.044", "F 0.642 0.362 -2.149", "O -1.087 -0.747 2.454", "O 1.081 -1.996 -1.680", "O -0.113 1.734 3.023", "H -0.986 -0.663 1.471", "H -1.120 -0.160 -3.511", "H 1.947 3.052 -1.406", "H 2.695 3.445 0.864", "H 2.813 1.226 -0.065", "H -2.040 -0.846 2.604", "H -0.478 0.817 2.918", "H -0.265 0.679 -0.046", "H 1.884 -1.543 -1.977", "H 0.302 2.090 1.451", "H 0.665 1.637 3.593"]}, "run_times": ["search by a learned potential (OrbMol-v2) plus a model of solvation (24 atoms): 666 s on 32 vCPUs (Intel Xeon).", "convergence of saddles, with the descents to their ends, by B3LYP-D4 in C-PCM water, in PySCF, 6 runs (24 atoms): 724 to 1,813 s each on 8 vCPUs (AMD EPYC, Intel Xeon).", "relaxation of the lowest candidates by B3LYP-D4 in C-PCM water, in PySCF, 3 runs (24 atoms): 430 to 610 s each on 8 vCPUs (AMD EPYC, Intel Xeon).", "vibrations by B3LYP-D4 in C-PCM water, in PySCF, 6 runs (14 to 24 atoms): 152 to 1,033 s each on 16 vCPUs (AMD EPYC).", "def2-TZVPD single points in PySCF, in four functionals in SMD water, and in ωB97M-V also in C-PCM and a vacuum, 13 runs (2 to 24 atoms): 11 to 1,375 s each on 4 vCPUs (AMD EPYC, Intel Xeon).", "search by a learned potential (OrbMol-v2) plus a model of solvation, 2 runs (10 to 14 atoms): 124 to 170 s each on 16 vCPUs (AMD EPYC, Intel Xeon).", "relaxation of the lowest candidates by B3LYP-D4 in C-PCM water, in PySCF, 5 runs (2 to 14 atoms): 12 to 361 s each on 4 vCPUs (AMD EPYC, Intel Xeon).", "vibrations by B3LYP-D4 in C-PCM water, in PySCF, 4 runs (2 to 10 atoms): 7 to 138 s each on 4 vCPUs (AMD EPYC, Intel Xeon).", "search by a learned potential (OrbMol-v2) plus a model of solvation, 3 runs (2 to 10 atoms): 11 to 69 s each on 4 vCPUs (AMD EPYC, Intel Xeon)."]}